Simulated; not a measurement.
{"formula": "Rb3AcBi2O6", "space_group": "P-3m1", "property": "Bader charges", "method": {"name": "r²SCAN, with Bader's analysis of the density", "program": "our DFT code", "known_error": "In our tests on over 100 crystals, our DFT code's and VASP's mean charges of an element differed by 0.01 e in the median, and by about 0.3 e at most, in perchlorates, where our DFT code's match a calculation with all the electrons."}, "notes": ["A Bader charge is not an oxidation state: in a salt it's usually smaller, and in an alloy it also counts how the atoms share the space.", "Our own script averages the atoms' charges, and gives any maximum of the density on a bond between two like atoms of a non-metal or metalloid to those atoms.", "The values leave out spin–orbit coupling."], "values": {"mean_charges_e": {"Rb": 0.83, "Bi": 1.56, "Ac": 2.3, "O": -1.32}, "mean_basin_volumes_Å3": {"Rb": 26.8, "Bi": 31.0, "Ac": 21.6, "O": 18.4}}, "structure": {"cell": {"a": 6.485, "c": 7.543}, "sites": [["Rb", "1a", 0, 0, 0], ["Rb", "2d", "1/3", "2/3", 0.3646], ["Bi", "2d", "1/3", "2/3", 0.8345], ["Ac", "1b", 0, 0, 0.5], ["O", "6i", 0.176, 0.824, 0.6978]], "relaxed_in": "r²SCAN", "starting_structure": "a calculated one from the Alexandria database"}, "ground_state": {"method": "r²SCAN", "program": "our DFT code", "energy_above_hull_meV_per_atom": 0, "magnetic_order": "none"}, "notes_on_the_results": {"notes": ["The remaining notes are on the crystal's structure and ground state.", "Without spin–orbit coupling, a wide gap in r²SCAN of an oxide of Bi is typically within about 10% of the measured edge of absorption."]}, "run_times": {"this_property": ["Our DFT code, r²SCAN single point with Bader charges (12 atoms, 144 k-points): 30 s on 4 vCPUs (Intel Xeon)."]}}